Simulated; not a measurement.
{"formula": "La2Pt4ZnSb3", "space_group": "P-4m2", "property": "electric field gradients and quadrupole couplings", "method": {"name": "r²SCAN", "program": "dft", "known_error": "These runs use's own PAW data, which differ from the ground state's."}, "notes": ["The gradients are for atoms at rest. Vzz is the tensor's principal value of largest size. A coupling is the size of eQVzz/h, for the isotope's tabulated quadrupole moment Q (Stone, IAEA, INDC(NDS)-0833, 2021). A site's number counts its element's sites in the structure's order.", "Spin–orbit coupling is left out, which can move the gradients at and beside Pt and Sb. In our tests it moved some heavy elements' by next to nothing, and Bi's in Bi₂Se₃ by over half."], "caution": "Some of these results are doubtful; see the notes after them.", "values": {"sites": {"La": {"Vzz_1e21_V_per_m2": -2.06, "asymmetry": 0.07, "isotope": "139La", "quadrupole_coupling_size_MHz": 10.3, "highest_NQR_line_MHz": 2.2}, "Pt1": {"Vzz_1e21_V_per_m2": -6.88, "asymmetry": 0.0, "Vzz_axis": "along c"}, "Pt2": {"Vzz_1e21_V_per_m2": -6.64, "asymmetry": 0.0, "Vzz_axis": "along c"}, "Pt3": {"Vzz_1e21_V_per_m2": 10.1, "asymmetry": 0.11, "Vzz_axis": "at right angles to c"}, "Zn": {"Vzz_1e21_V_per_m2": 0.33, "asymmetry": 0.0, "isotope": "67Zn", "quadrupole_coupling_size_MHz": 0.978, "highest_NQR_line_MHz": 0.293}, "Sb1": {"Vzz_1e21_V_per_m2": -5.98, "asymmetry": 0.0, "isotope": "121Sb", "quadrupole_coupling_size_MHz": 78.5, "highest_NQR_line_MHz": 23.5}, "Sb2": {"Vzz_1e21_V_per_m2": -3.95, "asymmetry": 0.56, "isotope": "121Sb", "quadrupole_coupling_size_MHz": 51.9, "highest_NQR_line_MHz": 14.7}}}, "structure": {"cell": {"a": 4.574, "c": 10.48}, "sites": [["La", "2g", 0, 0.5, 0.245], ["Pt", "1a", 0, 0, 0], ["Pt", "1b", 0.5, 0.5, 0], ["Pt", "2g", 0, 0.5, 0.6201], ["Zn", "1c", 0.5, 0.5, 0.5], ["Sb", "1d", 0, 0, 0.5], ["Sb", "2g", 0, 0.5, 0.8675]], "relaxed_in": "r²SCAN", "starting_structure": "a calculated one from the Alexandria database"}, "ground_state": {"method": "r²SCAN", "program": "dft", "energy_above_hull_meV_per_atom": 33, "magnetic_order": "none"}, "notes_on_the_results": {"notes": ["At Pt1, a coarser mesh of k-points changes the gradient by 6%.", "By Löwdin's projections in the DFT code, Pt1's d orbitals hold 9.14 electrons, and dxy + dx²−y² − (dxz + dyz)/2 − dz² is +0.08, with z along the axis of Vzz; Pt2's d orbitals hold 9.14 electrons, and dxy + dx²−y² − (dxz + dyz)/2 − dz² is +0.04, with z along the axis of Vzz; Pt3's d orbitals hold 9.15 electrons, and dxy + dx²−y² − (dxz + dyz)/2 − dz² is −0.07, with z along the axis of Vzz. These counts move charge from anions to cations, so they compare only between sites with like neighbours, and to about 0.03 electron. A positive imbalance makes Vzz more positive, but uneven p orbitals, which aren't counted, often outweigh it.", "The gradient at Pt1, Pt2 and Pt3 is what is left of large parts that cancel.", "At La, Zn, Sb1 and Sb2, a coarser mesh of k-points may change the gradient by up to a quarter, or by 0.04 × 10²¹ V/m² where it is small.", "We haven't compared a gradient at Pt1, Pt2 and Pt3 with measurement, so the known error doesn't cover it."]}, "run_times": {"this_property": ["r²SCAN single point with electric field gradients (10 atoms, 1,800 k-points): 4.2 min on 4 vCPUs (Intel Xeon).", "r²SCAN single point with electric field gradients on a coarser k-mesh as a check (10 atoms, 800 k-points): 1.9 min on 4 vCPUs (Intel Xeon).", "r²SCAN single point (10 atoms, 384 k-points): 48 s on 4 vCPUs (AMD EPYC).", "Together these used 27 vCPU-minutes."]}}